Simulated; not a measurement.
{"formula": "Sc4SiTe3", "space_group": "I4/mmm", "property": "band gap", "method": {"name": "HSE06, without phonons or spin–orbit coupling, but for the values that name the coupling", "program": "dft", "known_error": "In our tests HSE06 closed several narrow gaps, of up to 0.3 eV, and an optical one of 0.75 eV. A zero can also be false where the real crystal has a lower symmetry."}, "notes": ["The calculation keeps the crystal's symmetry, so it could miss a gap that needs orbitals or charges to order, or atoms to pair."], "values": {"band_gap_eV": 0.0, "band_gap_with_spin_orbit_eV": 0.0}, "structure": {"cell": {"a": 5.769, "c": 11.734}, "sites": [["Sc", "4c", 0, 0.5, 0], ["Sc", "4e", 0, 0, 0.2231], ["Si", "2a", 0, 0, 0], ["Te", "2b", 0, 0, 0.5], ["Te", "4d", 0, 0.5, 0.25]], "relaxed_in": "r²SCAN", "starting_structure": "a calculated one from the Alexandria database"}, "ground_state": {"method": "r²SCAN", "program": "dft", "energy_above_hull_meV_per_atom": 55, "band_gap_eV": 0.0, "band_gap_with_spin_orbit_eV": 0.0, "magnetic_order": "none"}, "notes_on_the_results": {"notes": ["When HSE06 is made self-consistent with spin–orbit coupling, there is still no gap.", "The remaining notes are on the crystal's structure and ground state.", "Another structure of this formula, one from Alexandria in space group P2/c, lies 50 meV per atom below the crystal."]}, "run_times": {"this_property": ["HSE06 single point with band energies (8 atoms, 75 k-points, bands at 6 k-points): 15 s on 16 vCPUs (AMD EPYC).", "r²SCAN+SOC single point with band energies (8 atoms, 147 k-points, with a search for the band edges over many further k-points): 21 s on 16 vCPUs (AMD EPYC).", "HSE06+SOC single point with band energies (8 atoms, 75 k-points, bands at 4 k-points): 2.3 min on 16 vCPUs (AMD EPYC).", "Together these used 47 vCPU-minutes."]}}